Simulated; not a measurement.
{"formula": "Pd3Sn", "space_group": "Pm-3m", "property": "relaxed structure and ground state", "method": {"name": "BEEF-vdW", "program": "VASP 6.6.1", "in_general": "The crystal is relaxed with density functional theory in VASP, a plane-wave PAW code, using BEEF-vdW, a nonlocal van der Waals functional that was trained on molecules, solids and surfaces, with spin. DFT starts from a learned potential's guess (PET-MAD or PET-OMat) where that lies near the starting structure, and from the starting structure too where the guess goes far. A few collinear magnetic orders are tried wherever a moment survives, and the relaxation keeps the starting symmetry unless such an order lowers it. All this is at 0 K, for perfectly ordered crystals, without zero-point energy, spin–orbit coupling or a Hubbard U. VASP gives the energies, forces and stresses, and our own optimiser moves the atoms and the cell, with the stress corrected for the finite cutoff."}, "values": {"volume_Å3_per_atom": 16.89, "density_g_per_cm3": 10.76, "formation_energy_eV_per_atom": -0.494, "band_gap_eV": 0.0, "magnetic_order": "none"}, "structure": {"cell": {"a": 4.073}, "sites": [["Pd", "3c", 0, 0.5, 0.5], ["Sn", "1a", 0, 0, 0]], "relaxed_in": "BEEF-vdW", "starting_structure": "a measured one from the Crystallography Open Database", "before_relaxation": {"space_group": "Pm-3m", "cell": {"a": 3.967}, "sites": [["Pd", "3c", 0, 0.5, 0.5], ["Sn", "1a", 0, 0, 0]]}}, "measured": ["Measured at an unlisted temperature: a = 3.967 Å (Shelton et al., The Canadian Mineralogist 19, 599, 1981; COD 9004160). The relaxed volume is 8.2% larger."], "notes_on_the_results": {"notes": ["Relaxed Pd₃Sn: space group Pm-3m, 4 atoms in the primitive cell, 16.89 Å³ per atom, 10.76 g/cm³", "Neighbours: Pd has 8 Pd at 2.88 Å and 4 Sn at 2.88 Å [cuboctahedron]. Sn has 12 Pd at 2.88 Å [cuboctahedron].", "Formation energy: −0.494 eV per atom, from fcc Pd (space group Fm-3m, ferromagnetic in BEEF-vdW, unlike the real metal) and grey Sn (space group Fd-3m).", "Magnetism: no moments. No lower state came from starting with parallel spins.", "Band gap (BEEF-vdW): none, as the valence and conduction bands overlap, by at least 0.61 eV. The density of states at the Fermi level, averaged over about 0.1 eV, is 0.21 per eV per atom."]}, "run_times": {"this_calculation": ["VASP, BEEF-vdW single point, 3 runs (4 atoms, light settings): from 18 s (5×5×5 k-mesh, spin-polarised) to 34 s (500 k-points, spin-polarised) on 16 vCPUs (AMD EPYC), summing to 70 s.", "The learned potential PET-OMat, finite-difference Hessian to precondition DFT's relaxation, 2 runs (4 atoms): 7 s each on 4 vCPUs (AMD EPYC).", "VASP, BEEF-vdW relaxation, 2 runs (4 atoms, 3 steps): 47 s (500 k-points) and 2.6 min (1,458 k-points) on 16 vCPUs (AMD EPYC).", "VASP, BEEF-vdW single point with band energies (4 atoms, 686 k-points, bands at 295 k-points): 1.8 min on 16 vCPUs (AMD EPYC).", "Together these used 1.7 vCPU-hours."]}}